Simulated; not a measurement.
{"series": "Core levels after a step on several surfaces: first AlMe₃ monomer binds at X–H and loses Me as CH₄; and in this step O₃ enters a C–H bond of the grafted group's Me", "what_changes": "the surface", "about": "These values are gathered from the members' own records, and the series may have further members that aren't given here. A pair of members is compared in the methods that have both. The methods disagree on it if two put it in opposite orders, each by more than any stated margin, and it's otherwise too close to tell if one is within that margin. Signs are counted likewise. A percentage is null where the mean size is within the margin. Agreement between methods doesn't show that they're right.", "quantities": [{"quantity": "Al 2p3/2 binding energy from the clean face's vacuum level, in eV", "methods_and_checks": ["Plane-wave PAW DFT in VASP 6.6.1, as the difference of total energies with and without a core hole, corrected on a surface for the hole's periodic images. Each functional takes the same structure, which r²SCAN+rVV10 in our DFT code relaxed, mostly from a learned potential's proposal. Each element's binding energies are tied to one measured line, so the functionals' agreement on their size shows little, and it's their changes between members that test them. The runs have a frozen core, and on our test molecules r²SCAN's 2p shifts of Al, Si, P and S were on average 6 to 7% larger than all-electron PySCF's, by up to 0.6 eV, and some metals' were off by as large a share or more. A small shift whose initial- and final-state parts nearly cancel can be off by a larger one. A member with unlike atoms of an element gives the sort that its note names. Unless the quantity names an element, that atom can be of another element from one member to the next, as the one that binds comes first. Outside metals each face has its own zero, its vacuum level, so a change of binding energy between faces includes that of their potentials, and spectra wouldn't show it as it stands. Members can differ in their site and coverage, and their own records have the known errors."], "members": [{"member": "hydroxylated α-Al₂O₃(0001), with 15.3 bridging OH per nm²", "note": "2p3/2 of Al in C2H6AlO3, bonded to 2 C and O, and to 2 O of the surface; its own record has a doubt; its sort is unchecked against measurements", "r²SCAN": 77.28, "HSE06": 77.22, "PBEsol": 77.14}, {"member": "α-cristobalite SiO₂(101) with 4.9 single silanols per nm²", "note": "2p3/2 of Al in C2H6AlO3, bonded to 2 C, and to 2 O of the surface; its sort is unchecked against measurements", "r²SCAN": 79.37, "HSE06": 79.32, "PBEsol": 79.25}], "agreement": {"margin": 0.1, "all methods": {"on_each_member's_sign": {"agree": 2, "disagree": 0}, "on_each_pair's_order": {"agree": 1, "disagree": 0}}, "HSE06 against r²SCAN": {"on_each_member's_sign": {"agree": 2, "disagree": 0}, "on_each_pair's_order": {"agree": 1, "disagree": 0}, "mean_difference": -0.055, "mean_absolute_difference_as_percent_of_the_mean_size": 0.1, "mean_absolute_difference_in_changes_between_members_as_percent_of_their_mean_size": 0.5}, "PBEsol against r²SCAN": {"on_each_member's_sign": {"agree": 2, "disagree": 0}, "on_each_pair's_order": {"agree": 1, "disagree": 0}, "mean_difference": -0.13, "mean_absolute_difference_as_percent_of_the_mean_size": 0.2, "mean_absolute_difference_in_changes_between_members_as_percent_of_their_mean_size": 1.0}}}, {"quantity": "O 1s binding energy from the clean face's vacuum level, in eV", "methods_and_checks": ["Plane-wave PAW DFT in VASP 6.6.1, as the difference of total energies with and without a core hole, corrected on a surface for the hole's periodic images. Each functional takes the same structure, which r²SCAN+rVV10 in our DFT code relaxed, mostly from a learned potential's proposal. Each element's binding energies are tied to one measured line, so the functionals' agreement on their size shows little, and it's their changes between members that test them. The runs have a frozen core, and on our test molecules r²SCAN's 2p shifts of Al, Si, P and S were on average 6 to 7% larger than all-electron PySCF's, by up to 0.6 eV, and some metals' were off by as large a share or more. A small shift whose initial- and final-state parts nearly cancel can be off by a larger one. A member with unlike atoms of an element gives the sort that its note names. Unless the quantity names an element, that atom can be of another element from one member to the next, as the one that binds comes first. Outside metals each face has its own zero, its vacuum level, so a change of binding energy between faces includes that of their potentials, and spectra wouldn't show it as it stands. Members can differ in their site and coverage, and their own records have the known errors."], "members": [{"member": "hydroxylated α-Al₂O₃(0001), with 15.3 bridging OH per nm²", "note": "1s of O in C2H6AlO3, bonded to H, O and Al; its own record has a doubt; its sort is unchecked against measurements", "r²SCAN": 537.62, "HSE06": 537.79, "PBEsol": 537.54}, {"member": "α-cristobalite SiO₂(101) with 4.9 single silanols per nm²", "note": "1s of O in C2H6AlO3, bonded to H and O; its own record has a doubt; its sort is unchecked against measurements. Its energy was slow to settle, probably as electrons drifted into a level that the hole pulls down, so every functional's value may include some or all of that transfer.", "r²SCAN": 539.41, "HSE06": 539.56, "PBEsol": 539.39}], "agreement": {"margin": 0.1, "all methods": {"on_each_member's_sign": {"agree": 2, "disagree": 0}, "on_each_pair's_order": {"agree": 1, "disagree": 0}}, "HSE06 against r²SCAN": {"on_each_member's_sign": {"agree": 2, "disagree": 0}, "on_each_pair's_order": {"agree": 1, "disagree": 0}, "mean_difference": 0.16, "mean_absolute_difference_as_percent_of_the_mean_size": 0.0, "mean_absolute_difference_in_changes_between_members_as_percent_of_their_mean_size": 1.1}, "PBEsol against r²SCAN": {"on_each_member's_sign": {"agree": 2, "disagree": 0}, "on_each_pair's_order": {"agree": 1, "disagree": 0}, "mean_difference": -0.05, "mean_absolute_difference_as_percent_of_the_mean_size": 0.0, "mean_absolute_difference_in_changes_between_members_as_percent_of_their_mean_size": 3.4}}}, {"quantity": "C 1s binding energy from the clean face's vacuum level, in eV", "methods_and_checks": ["Plane-wave PAW DFT in VASP 6.6.1, as the difference of total energies with and without a core hole, corrected on a surface for the hole's periodic images. Each functional takes the same structure, which r²SCAN+rVV10 in our DFT code relaxed, mostly from a learned potential's proposal. Each element's binding energies are tied to one measured line, so the functionals' agreement on their size shows little, and it's their changes between members that test them. The runs have a frozen core, and on our test molecules r²SCAN's 2p shifts of Al, Si, P and S were on average 6 to 7% larger than all-electron PySCF's, by up to 0.6 eV, and some metals' were off by as large a share or more. A small shift whose initial- and final-state parts nearly cancel can be off by a larger one. A member with unlike atoms of an element gives the sort that its note names. Unless the quantity names an element, that atom can be of another element from one member to the next, as the one that binds comes first. Outside metals each face has its own zero, its vacuum level, so a change of binding energy between faces includes that of their potentials, and spectra wouldn't show it as it stands. Members can differ in their site and coverage, and their own records have the known errors."], "members": [{"member": "hydroxylated α-Al₂O₃(0001), with 15.3 bridging OH per nm²", "note": "1s of C in C2H6AlO3, bonded to 2 H, O and Al; its own record has a doubt; its sort is unchecked against measurements", "r²SCAN": 288.85, "HSE06": 288.91, "PBEsol": 288.93}, {"member": "α-cristobalite SiO₂(101) with 4.9 single silanols per nm²", "note": "1s of C in C2H6AlO3, bonded to 3 H and Al; its sort is unchecked against measurements", "r²SCAN": 289.22, "HSE06": 289.26, "PBEsol": 289.32}], "agreement": {"margin": 0.1, "all methods": {"on_each_member's_sign": {"agree": 2, "disagree": 0}, "on_each_pair's_order": {"agree": 1, "disagree": 0}}, "HSE06 against r²SCAN": {"on_each_member's_sign": {"agree": 2, "disagree": 0}, "on_each_pair's_order": {"agree": 1, "disagree": 0}, "mean_difference": 0.05, "mean_absolute_difference_as_percent_of_the_mean_size": 0.0, "mean_absolute_difference_in_changes_between_members_as_percent_of_their_mean_size": 5.4}, "PBEsol against r²SCAN": {"on_each_member's_sign": {"agree": 2, "disagree": 0}, "on_each_pair's_order": {"agree": 1, "disagree": 0}, "mean_difference": 0.09, "mean_absolute_difference_as_percent_of_the_mean_size": 0.0, "mean_absolute_difference_in_changes_between_members_as_percent_of_their_mean_size": 5.4}}}, {"quantity": "shift from the substrate's own line, of a surface atom that the species has changed, in eV", "methods_and_checks": ["Plane-wave PAW DFT in VASP 6.6.1, as the difference of total energies with and without a core hole, corrected on a surface for the hole's periodic images. Each functional takes the same structure, which r²SCAN+rVV10 in our DFT code relaxed, mostly from a learned potential's proposal. Each element's binding energies are tied to one measured line, so the functionals' agreement on their size shows little, and it's their changes between members that test them. The runs have a frozen core, and on our test molecules r²SCAN's 2p shifts of Al, Si, P and S were on average 6 to 7% larger than all-electron PySCF's, by up to 0.6 eV, and some metals' were off by as large a share or more. A small shift whose initial- and final-state parts nearly cancel can be off by a larger one. A member with unlike atoms of an element gives the sort that its note names. Unless the quantity names an element, that atom can be of another element from one member to the next, as the one that binds comes first. Outside metals each face has its own zero, its vacuum level, so a change of binding energy between faces includes that of their potentials, and spectra wouldn't show it as it stands. Members can differ in their site and coverage, and their own records have the known errors."], "members": [{"member": "hydroxylated α-Al₂O₃(0001), with 15.3 bridging OH per nm²", "note": "1s of surface O bonded to 2 Al, and to Al of the species; its own record has a doubt; its sort is unchecked against measurements", "r²SCAN": -0.32, "HSE06": -0.31, "PBEsol": -0.31}, {"member": "α-cristobalite SiO₂(101) with 4.9 single silanols per nm²", "note": "1s of surface O bonded to Si, and to Al of the species; its sort is unchecked against measurements", "r²SCAN": -1.15, "HSE06": -1.19, "PBEsol": -1.1}], "agreement": {"margin": 0.1, "all methods": {"on_each_member's_sign": {"agree": 2, "disagree": 0}, "on_each_pair's_order": {"agree": 1, "disagree": 0}}, "HSE06 against r²SCAN": {"on_each_member's_sign": {"agree": 2, "disagree": 0}, "on_each_pair's_order": {"agree": 1, "disagree": 0}, "mean_difference": -0.015, "mean_absolute_difference_as_percent_of_the_mean_size": 3.4, "mean_absolute_difference_in_changes_between_members_as_percent_of_their_mean_size": 6.0}, "PBEsol against r²SCAN": {"on_each_member's_sign": {"agree": 2, "disagree": 0}, "on_each_pair's_order": {"agree": 1, "disagree": 0}, "mean_difference": 0.03, "mean_absolute_difference_as_percent_of_the_mean_size": 4.1, "mean_absolute_difference_in_changes_between_members_as_percent_of_their_mean_size": 4.8}}}]}